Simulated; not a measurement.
{"formula": "SnSeS", "space_group": "P6_3mc", "property": "Mössbauer parameters", "of": {"nucleus": "119Sn"}, "method": {"name": "r²SCAN+rVV10", "program": "dft", "known_error": "In our tests its isomer shifts missed 27 measured ones by 0.12 mm/s on average, and its splittings were typically a quarter off, and too large for tin(II)."}, "notes": ["The parameters are for atoms at rest. Velocities are for the γ ray of 23.87 keV. The splitting has the sign of eQVzz, for the excited level's tabulated quadrupole moment Q of −132 mb (Stone, IAEA, INDC(NDS)-0833, 2021).", "The isomer shift is against CaSnO₃ or SnO₂, from the density at the nucleus by a straight line that is fitted to the measured shifts of 27 sites. How well it ranks similar crystals hasn't been tested.", "Spin–orbit coupling is left out, which can move the gradients at and beside Sn. In our tests it moved some heavy elements' by next to nothing, and Bi's in Bi₂Se₃ by over half.", "The remaining notes are on the crystal's structure and ground state.", "With spin–orbit coupling a gap in r²SCAN+rVV10 is usually too narrow, so it needn't be nearer the real one than the gap without."], "caution": "The crystal's structure or ground state is in some doubt; see the notes after the results.", "values": {"sites": {"Sn": {"isomer_shift_mm_per_s": 1.23, "quadrupole_splitting_mm_per_s": -0.06, "Vzz_1e21_V_per_m2": 0.68, "asymmetry": 0, "Vzz_axis": "along c"}}}, "structure": {"cell": {"a": 3.745, "c": 12.155}, "sites": [["Sn", "2b", "1/3", "2/3", 0], ["Se", "2a", 0, 0, 0.131], ["S", "2b", "1/3", "2/3", 0.3809]], "relaxed_in": "r²SCAN+rVV10", "starting_structure": "a calculated one from the Open Quantum Materials Database"}, "ground_state": {"method": "r²SCAN+rVV10", "program": "dft", "energy_above_hull_meV_per_atom": 13, "magnetic_order": "none"}, "notes_on_the_results": {"notes": ["By Löwdin's projections, Sn's valence shell holds 1.22 s and 2.04 p electrons, of which the p orbital along the axis of Vzz holds 0.67 electrons, and the two across it 0.68 each on average. These counts move charge from anions to cations, so they compare only between sites with like neighbours, and to about 0.03 electron. In our tests an imbalance of under 0.2 electron followed the gradient poorly. In a few test crystals an s electron was worth about +3.6 mm/s of shift, and a p electron −0.4.", "The remaining notes are on the crystal's structure and ground state.", "The crystal's relaxation began in space group Cmc2_1 with 6 atoms in the primitive cell, and ended within 0.03 Å of the higher symmetry of space group P6_3mc.", "Another structure of this formula, one from OQMD in space group Pmn2_1, lies 8 meV per atom below the crystal.", "At its size, the gap in r²SCAN+rVV10 is typically 20 to 40% too narrow, by our tests, and can be under half the real one."]}, "run_times": {"this_property": ["r²SCAN+rVV10 single point with electric field gradients (6 atoms, 300 k-points): 12 s on 4 vCPUs (AMD EPYC).", "r²SCAN+rVV10 single point (6 atoms, 300 k-points): 10 s on 4 vCPUs (AMD EPYC).", "Together these used 88 vCPU-seconds."]}}